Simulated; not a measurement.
{"material": "amorphous Sb₄₀Se₃₁Te₂₉", "family": "selector and phase-change alloys", "design": {"base": "Sb", "second": "Te", "second_percent": 29, "third": "Se", "third_percent": 31, "fourth": null, "fourth_percent": 0}, "nominal_atomic_percent": {"Sb": 40.0, "Se": 31.0, "Te": 29.0}, "method": "A learned potential (a NEP) cooled 6 melts of about 100 atoms (starting temperature 1200 K) at 0.7 to 2.1 K/ps, under 0.3 GPa, and another, PET-MAD, annealed them. r²SCAN+rVV10 then relaxed each glass's atoms and volume at 0 K. The melts were cooled under a load, which was chosen to bring six trial glasses near their measured densities. So fast a quench leaves more disorder than a real glass has, and the composition may really crystallise or unmix. The cells were relaxed in r²SCAN+rVV10 at one k-point, without spin, first by VASP and then more tightly by our DFT code, which moved a cell's atoms by up to 0.10 Å. The density, the neighbours, the spectrum and HSE06's levels are our DFT code's, of the cells as it left them. The moduli, the formation energy and any dielectric constant are VASP's, of the cells as VASP had left them. A cell counts as relaxed if no force is over 0.15 eV/Å. A learned potential proposes how the ions follow a strain or a field, and directions in which it slides are pinned. That can leave one cell's modulus a fifth too high. The moduli are Voigt's averages, an upper bound. Neighbours are counted within 0.4 Å of the sum of their covalent radii but not across four-membered rings, and their means are over the atoms. The mean bond length averages each kind of bond's median. The formation energy is from the elements' crystals and molecules, whose runs had their own cutoff and k-meshes, with no correction. The electrons' responses are plain r²SCAN's. The spectrum is our DFT code's, of independent electrons on a 2×2×2 mesh, with the empty bands raised by HSE06's shift. Tauc's line is fitted where α is 100,000 to 400,000 per cm. The index is at 1550 nm, from that spectrum alone. The index leaves out the defects' absorption, below the Tauc gap or under 0.25 eV in r²SCAN. From that cut up to the foot of the range of Tauc's fit, or to 0.2 eV above the cut if that is higher, ε₂ is capped by a curve of Tauc's form, (1 − cut/E)², which is scaled to meet the spectrum there, so that ε₂ falls to zero with no step. That shape is a choice. The index's standard error holds the cut and the cap still. A nearly gapless cell's index can be a fifth from the others'. In plain r²SCAN the mean gap of the cells is 0.76 eV at Γ, but 0.57 eV on the spectrum's mesh, so a gap at Γ can overstate a cell's band gap.", "check_against_measurements": {"summary": "Against measurements on chalcogenide films and glasses, this method's mean error, and its root-mean-square error in a change, were: density 3% low and 4% (32 cases, and 1 with no value); Young's modulus 14% low and 20% (32 cases); index 7% high and 11% (18 cases); dielectric constant κ 4% high and 24% (8 cases, and 2 with no value); Tauc gap 22% low and 29% (27 cases). Over amorphous materials of all sorts, they were 1% high and 2% for 50 bond lengths, and 1% high and 13% for 53 coordination numbers. Between like materials the Tauc gap did no better than predicting no change. There were too few cases to judge dielectric constant κ. No formation energy or thermal conductivity was compared. The check didn't have the cap on the spectrum, or our DFT code's relaxation, spectra and levels, so the errors with those are untested.", "properties": {"density": {"bar": "met", "least_change_taken_as_resolved": "10%"}, "Young's modulus": {"bar": "missed, with an error in a change of 20%, against a bar of 13% and 44% for predicting no change", "least_change_taken_as_resolved": "22%"}, "refractive index": {"bar": "missed, with an error in a change of 11%, against a bar of 3.5% and 22% for predicting no change", "least_change_taken_as_resolved": "13%"}, "mean bond length": {"bar": "missed, with an error in a change of 2.7% among films, against a bar of 2% and 22% for predicting no change", "least_change_taken_as_resolved": "4%"}, "mean coordination number": {"bar": "missed, with an error in a change of 13% (15% among films), against a bar of 10% and 69% for predicting no change", "least_change_taken_as_resolved": "17%"}}, "failed": {"Tauc gap, between like materials": "an error in a change of 29%, against a bar of 9% and 24% for predicting no change"}}, "caution": "Some of these results are doubtful; see the notes after them.", "density_g_per_cm3": {"mean": 5.55, "standard_error": 0.024, "cells": 5}, "youngs_modulus_gpa": null, "refractive_index": {"mean": 3.964, "standard_error": 0.06, "cells": 5}, "tauc_gap_ev": {"mean": 0.986, "standard_error": 0.056, "cells": 5}, "mean_coordination": {"mean": 2.612, "standard_error": 0.033, "cells": 5}, "mean_bond_length_angstrom": {"mean": 2.768, "standard_error": 0.007, "cells": 5}, "formation_energy_ev_per_atom": {"mean": -0.098, "standard_error": 0.002, "cells": 5}, "reuss_lower_bound_on_youngs_modulus_gpa": null, "neighbours": {"Sb": {"Sb": {"number": 0.13, "median_distance_angstrom": 2.933}, "Se": {"number": 1.63, "median_distance_angstrom": 2.648}, "Te": {"number": 1.5, "median_distance_angstrom": 2.89}}, "Se": {"Sb": {"number": 2.103, "median_distance_angstrom": 2.648}}, "Te": {"Sb": {"number": 2.069, "median_distance_angstrom": 2.89}, "Te": {"number": 0.166, "median_distance_angstrom": 2.828}}}, "spectrum": {"note": "Near and below the gap it includes the defect states that so fast a quench leaves. There one cell's transition can dominate, and so coarse a mesh can exaggerate it. Points that those lowest transitions dominate are left out.", "photon_energy_ev": [1.0, 1.5, 2.0, 2.5, 3.0, 3.5, 4.0], "epsilon_2": [2.196, 6.567, 13.994, 18.108, 18.466, 16.271, 13.669]}, "each_cells_hse06_gap_between_levels_at_gamma_ev": [1.205, 1.176, 0.431, 1.168, 1.122], "hse06_shift_of_the_spectrum_ev": 0.299, "each_cells_refractive_index": [3.899, 3.999, 4.172, 3.919, 3.824], "notes_on_the_results": {"why_null": "Values of youngs_modulus_gpa and reuss_lower_bound_on_youngs_modulus_gpa that aren't known to be sound are left out.", "remarks": ["3 of the 6 melts showed Bragg peaks at first, and ended amorphous only when cooled again, faster.", "1 of the 6 melts ended with crystallites or stacked layers, and is left out.", "Cell 2 gave no response to a field. As VASP had left it, its electrons didn't converge along every axis, and its response is left out.", "Cell 3 gave no response to a field. The electrons didn't reach self-consistency.", "HSE06's highest filled and lowest empty levels at Γ may be a defect's.", "HSE06's shift is how much further apart it puts the six levels on each side of the gap, on average, than r²SCAN does.", "Tauc's line is fitted to the cells' mean r²SCAN spectrum of independent electrons, raised by HSE06's shift, where α is 100,000 to 400,000 cm⁻¹.", "The cells that have a spectrum have a mean density of 5.550 g/cm³.", "The index depends on the place and the shape of its cut. With a linear ramp from 0.2 eV below the cut to 0.2 eV above it, in place of the cap, it would be 4.056."]}, "run_times": ["melt and quench on a learned NEP in LAMMPS, and an anneal on PET-MAD-S 1.6, 6 runs (100 atoms): 837 to 2,028 s each on 4 vCPUs (AMD EPYC, Intel Xeon).", "r²SCAN+rVV10 relaxation in our DFT code, 5 runs (100 atoms): 93 to 122 s each on 8 vCPUs (AMD EPYC).", "r²SCAN optical spectrum and HSE06 levels in our DFT code, 5 runs (100 atoms): 122 to 198 s each on 16 vCPUs (AMD EPYC)."]}